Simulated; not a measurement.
{"formula": "KCuHF6", "space_group": "P1", "property": "refractive index and optical absorption", "method": {"name": "r²SCAN by independent particles, moved to HSE06's gap, without excitons, local fields, phonons or spin–orbit coupling", "program": "dft", "known_error": "We have no test on magnets, and in our tests on 54 other crystals with direct gaps over 1.2 eV, it missed the refractive index measured below the gap by 3% on average."}, "notes": ["The onsets share the error of HSE06's gap. In our tests on 44 magnetic insulators of 3d metals, HSE06 missed the measured gap, mostly an edge of absorption, by 0.7 eV on average, and was usually too wide.", "Coordinates of k are in the reciprocal axes of the conventional cell.", "The remaining notes are on the crystal's structure and ground state.", "r²SCAN can choose the wrong magnetic order, or give one to a crystal that really has none."], "caution": "Some of these results are doubtful; see the notes after them.", "structure": {"cell": {"a": 4.909, "b": 4.999, "c": 4.94, "alpha": 91.14, "beta": 98.61, "gamma": 106.46}, "sites": [["K", "1a", 0, 0, 0], ["Cu", "1a", 0.4981, 0.5072, 0.5047], ["H", "1a", 0.5047, 1.0122, 0.4892], ["F", "1a", 0.1683, 0.2911, 0.5759], ["F", "1a", 0.3176, 0.5685, 0.1858], ["F", "1a", 0.4525, 0.8425, 0.6655], ["F", "1a", 0.5477, 0.1608, 0.3368], ["F", "1a", 0.6794, 0.4391, 0.8204], ["F", "1a", 0.8293, 0.7169, 0.4301]], "relaxed_in": "r²SCAN", "starting_structure": "a calculated one from the Alexandria database"}, "values": {"refractive_index_at_long_wavelengths": 1.73, "electronic_permittivity": 2.99, "refractive_index_at_589_nm": 1.84, "refractive_index_at_589_nm_by_polarisation": {"at 46° from b": 1.71, "at 48° from c": 1.88, "at 48° from b": 1.92}, "birefringence_at_long_wavelengths": 0.179, "birefringence_at_589_nm": 0.204, "abbe_number": 7.0, "onset_of_direct_absorption_at_1_per_μm_eV": 2.86, "onset_above_band_gap_eV": 0.09, "onset_of_direct_absorption_at_10_per_μm_eV": 3.19, "direct_absorption_at_589_nm_per_μm": 0, "efficiency_of_an_ideal_solar_cell_0.5_μm_thick_by_direct_absorption_percent": 5.9}, "ground_state": {"method": "r²SCAN", "program": "dft", "energy_above_hull_meV_per_atom": 41, "magnetic_order": "ferromagnetic", "kind_of_order_is_decided_in_this_method": false}, "notes_on_the_results": {"notes": ["Every transition is moved up by 1.49 eV, which makes the least direct gap 2.84 eV, as in HSE06. The band gap in HSE06 is 2.77 eV, and without a phonon or the flip of a spin nothing is absorbed between the two.", "The transition across r²SCAN's least direct gap, at the zone-boundary point k = (0, 0.5, −0.5), is forbidden or nearly so: its Kane energy 2|p|²/m is under 0.01 eV. The first transition at that point whose mean Kane energy is 1 eV or more lies 2.46 eV higher.", "The polarisations' onsets lie close together: their spread, from where one reaches 1 per μm to where all do, is 0.06 eV.", "Up to 10 eV, the mean ε₂, smoothed by 0.1 eV, has peaks of 2.9 at 3.7 eV and 6.2 at 5.5 eV.", "Sunlight (AM1.5G) offers 3.3 mA/cm² above the band gap of 2.77 eV, of which a film 500 nm thick on a mirror, with no reflection at its front, absorbs 2.6 by direct transitions. With only the radiative loss of a perfect absorber with that gap, a film's efficiency would be 5.9%. That is as uncertain as the absorption near the edge.", "The shift exceeds the gap that it corrects, so the strength of the absorption near the edge is uncertain. Where that absorption is strong, the index is uncertain too, even at long wavelengths. In a magnet one shift for all transitions is crude, and those within an ion's own shell, which colour many such crystals, are missing.", "The remaining notes are on the crystal's structure and ground state.", "The magnetic order is undecided, since the lowest states are too close to rank with confidence.", "Without a U, the gap in r²SCAN of a compound with moments on an open d shell can be several times too narrow."]}, "run_times": {"this_property": ["HSE06 single point with band energies (9 atoms, 72 k-points, bands at 5 k-points, spin-polarised): 33 s on 16 vCPUs (Intel Xeon).", "r²SCAN single point with independent-particle optics (9 atoms, 392 k-points, 196-point k-mesh for the optics, 63 bands, k·p interpolation between the k-points, spin-polarised): 75 s on 16 vCPUs (Intel Xeon).", "r²SCAN single point with independent-particle optics (9 atoms, 392 k-points, 1 k-point for the optics, 13 empty bands, spin-polarised): 71 s on 16 vCPUs (Intel Xeon).", "Together these used 48 vCPU-minutes."]}}